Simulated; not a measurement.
{"formula": "Co2Si", "space_group": "Pnma", "property": "vacancy", "of": {"defect": "Co vacancy", "site": ["Co", "4c", 0.1726, 0.25, 0.5633], "charge": 0}, "method": {"name": "r²SCAN supercell, relaxed in a fixed cell", "program": "dft", "known_error": "In 25 pure metals the vacancy's energy was 0.3 eV from the measured one on average and up to 1.1 eV off; no alloy or metallic compound was checked, and of magnetic compounds only two oxides, whose O vacancies were 0.3 and 0.9 eV too high."}, "notes": ["It is in a ferromagnetic supercell of 72 atoms that repeats every 9.3 Å.", "In the compound the chemical potential of Co is at most its element's, and wherever it is lower, the vacancy costs less by as much.", "An element's sites are numbered in the order in which the structure lists them.", "The remaining notes are on the crystal's structure and ground state.", "r²SCAN puts the magnetic metals Cr, Fe and Co too low in energy beside many of their compounds, so one that has been made can seem unstable, most of all where that element is among its competing phases.", "r²SCAN can give a metal moments that are too large, or that the real one lacks, and can choose the wrong order."], "caution": "The crystal's structure or ground state is in some doubt; see the notes after the results.", "structure": {"cell": {"a": 4.853, "b": 3.705, "c": 6.966}, "sites": [["Co", "4c", 0.0353, 0.25, 0.2211], ["Co", "4c", 0.1726, 0.25, 0.5633], ["Si", "4c", 0.201, 0.25, 0.8961]], "relaxed_in": "r²SCAN", "starting_structure": "a measured one from the Crystallography Open Database"}, "values": {"formation_energy_with_its_atom_put_in_its_element_eV": 1.16, "the_same_with_no_atom_moved_eV": 1.34, "element_as": "ferromagnetic fcc Co (space group Fm-3m, lower in r²SCAN than its usual form)", "change_of_net_moment_muB": -1.1}, "ground_state": {"method": "r²SCAN", "program": "dft", "energy_above_hull_meV_per_atom": 4, "magnetic_order": "ferromagnetic"}, "notes_on_the_results": {"notes": ["Of the sites that DFT relaxed, the cheapest is Co2.", "Relaxing moves the nearest atoms: 5 Si by between 0.14 Å inwards and 0.12 Å outwards; 8 Co by between 0.08 Å inwards and 0.05 Å outwards.", "A learned potential (PET-OMat) gave DFT its first guesses, and found no other low minimum by pushing the atoms around this vacancy. Also relaxed: Co1, 0.22 eV higher (its largest move is Si's 0.05 Å).", "The remaining notes are on the crystal's structure and ground state.", "Learned potentials relaxed some other structures of this formula and put them higher, and DFT didn't calculate them, so one may still be lower."]}, "run_times": {"this_property": ["The learned potential PET-OMat, relaxations of a supercell with a vacancy (71 atoms, 2 defect positions): 40 s on 16 vCPUs (AMD EPYC).", "r²SCAN relaxation in a fixed cell, 3 runs (24 k-points, spin-polarised): from 3.5 min to 4.3 min (both of those: 71 atoms, 5 steps) on 16 vCPUs (AMD EPYC), summing to 11 min.", "r²SCAN single point, 3 runs (spin-polarised): from 69 s (12 atoms, 1,152 k-points) to 3.0 min (71 atoms, 24 k-points) on 16 vCPUs (AMD EPYC), summing to 6.7 min.", "r²SCAN single point (12 atoms, 144 k-points, spin-polarised): 10 s on 4 vCPUs (AMD EPYC 9R45).", "r²SCAN single point (71 atoms, 192 k-points, spin-polarised): 8.5 min on 32 vCPUs (AMD EPYC).", "Together these used 9.5 vCPU-hours.", "Its runs, timed or not, include those on the perfect crystal, but not any shared ones behind its element's energy."]}}